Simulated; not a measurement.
{"material": "amorphous Zr₀.₇Mg₀.₃O₁.₇ on InGaAs₂", "family": "amorphous insulators on silicon, germanium and other cubic channels", "design": {"channel": "InGaAs2", "host": "Zr", "guest": "Mg", "share": 0.3, "nitrogen": 0}, "what": "one periodic stack of amorphous Zr₀.₇Mg₀.₃O₁.₇ and InGaAs₂(001), with two interfaces", "formula": "Ga24In24Mg16Zr37As40O102", "method": "A stack is periodic, with two abrupt interfaces on InGaAs₂(001), and has no native oxide, interlayer, hydrogen or fixed charge. Both of the channel's faces end in Ga and In. The insulator has just enough extra anions to take the electrons of the faces' cut bonds. The channel is an unstrained, ordered cell of eight atoms, and not a random alloy. The insulator was melted and quenched between the faces by the learned potential PET-MAD, with every mass set to 25 u, under restraints that keep the channel whole, its back bonds free of anions, the anions apart and the film unpolarised. Then r²SCAN relaxed it for up to about eight steps at one k-point, with the channel's inner planes held, and lined up the two sides by the potentials at their atoms. The insulator's edges are medians over 6 cells of the glass alone, which PET-MAD quenched and r²SCAN relaxed. They are from PBE0 with 1/ε∞ of exact exchange, in one snapshot of PET-MAD's zero-point and 300 K vibrations. The channel's edges are HSE06's at r²SCAN's lattice, with the valence edge raised as spin–orbit coupling raises r²SCAN's. The code is our DFT code, but for the channel's lattice and spin–orbit shift and the glass's ε∞, which are VASP's.", "check_against_measurements": {"summary": "This method failed its check, against internal photoemission from one group on 12 channels and photoemission from seven groups on silicon. Between channels, a change in the insulator's conduction edge over the channel's valence edge was 0.68 eV off (root mean square), where 0.5 was allowed and predicting no change gives 0.70. A change of insulator was 0.69 eV off for electrons, against 0.64, and 0.87 for holes, against 0.92. Without silica, both were about twice as far off as predicting no change. Against internal photoemission, the conduction edges of insulators other than silica lay 0.5 eV too low on silicon, on average, and 0.5 eV too high on germanium. Barriers for holes were 0.7 eV too high on average, and Al₂O₃'s and HfO₂'s on silicon 0.9 to 2.3 eV too high. Nine of the alloy channels weren't compared, SiGe among them. The channel's gap, which the barrier for electrons subtracts, is unchecked, as are the density, the permittivity and the bonds.", "properties": {}}, "caveats": ["The potential feels no long-range field, and it sets where the ions near the interface end up, and so the interface's dipole. Melting eight pairs again in r²SCAN moved their mean barriers by up to 0.7 eV, and the standard errors leave that out.", "A stack has a gap if r²SCAN gives it over 0.3 eV at its one k-point. The others are averaged in, and the mean is unsound if they are the majority.", "By our own rule, a cell is partly crystallised if its cations' strongest Bragg peak is over half a perfect crystal's. Glassy ones have 0.15 to 0.4 of it, and some lie between.", "The hybrid's gaps of these glasses can miss those of real films by about 2 eV either way. Silica's is 9.9 eV against a measured 8.9 (Afanas'ev and Stesmans, 2000)."], "this_stack": {"electron_barrier_ev": 2.635, "hole_barrier_ev": 2.561, "r2scan_gap_at_one_k_point_ev": 1.437}, "mean_of_all_stacks": {"electron_barrier_ev": 2.48, "hole_barrier_ev": 2.719, "percent_with_a_gap": 100.0}, "partly_crystallised": false, "strongest_bragg_peak_of_the_cations": 0.185, "mean_atom_of_the_channel_faces": {"bonds_to_insulator_anions": 2.188, "bonds_to_insulator_cations": 0.125, "bonds_along_the_face": 0.0, "share_with_under_four_bonds": 0.0}, "largest_force_left_ev_angstrom": 0.085, "quench_ps": 14.1, "structure_from_learned_potential": {"lattice_angstrom": [[11.782, 0.0, 0.0], [0.0, 11.782, 0.0], [0.0, 0.0, 32.146]], "sites_fractional": [["Ga", 0.0011, 0.9812, 0.4504], ["In", 0.2388, 0.2475, 0.4555], ["Ga", 0.9451, 0.4779, 0.4646], ["In", 0.284, 0.795, 0.4462], ["Ga", 0.51, 0.0022, 0.449], ["In", 0.7282, 0.2197, 0.4628], ["Ga", 0.4729, 0.4579, 0.4539], ["In", 0.7709, 0.7839, 0.4747], ["As", 0.0933, 0.3759, 0.4171], ["As", 0.3825, 0.1293, 0.4105], ["As", 0.1193, 0.875, 0.4023], ["As", 0.3934, 0.6243, 0.4137], ["As", 0.616, 0.3604, 0.4129], ["As", 0.8805, 0.1194, 0.4146], ["As", 0.626, 0.8631, 0.4136], ["As", 0.87, 0.6317, 0.4188], ["Ga", 0.9953, 0.2487, 0.3678], ["In", 0.255, 0.0068, 0.3627], ["Ga", 0.9937, 0.7395, 0.3666], ["In", 0.2436, 0.4979, 0.3702], ["Ga", 0.4981, 0.2496, 0.3645], ["In", 0.7484, 0.9956, 0.3665], ["Ga", 0.5056, 0.7478, 0.3666], ["In", 0.7493, 0.5021, 0.3686], ["As", 0.1151, 0.125, 0.3207], ["As", 0.385, 0.375, 0.3207], ["As", 0.1151, 0.625, 0.3207], ["As", 0.385, 0.875, 0.3207], ["As", 0.6151, 0.125, 0.3207], ["As", 0.885, 0.375, 0.3207], ["As", 0.6151, 0.625, 0.3207], ["As", 0.885, 0.875, 0.3207], ["Ga", 0.0, 0.0, 0.2749], ["In", 0.25, 0.25, 0.2749], ["Ga", 0.0, 0.5, 0.2749], ["In", 0.25, 0.75, 0.2749], ["Ga", 0.5, 0.0, 0.2749], ["In", 0.75, 0.25, 0.2749], ["Ga", 0.5, 0.5, 0.2749], ["In", 0.75, 0.75, 0.2749], ["As", 0.1151, 0.375, 0.2291], ["As", 0.385, 0.125, 0.2291], ["As", 0.1151, 0.875, 0.2291], ["As", 0.385, 0.625, 0.2291], ["As", 0.6151, 0.375, 0.2291], ["As", 0.885, 0.125, 0.2291], ["As", 0.6151, 0.875, 0.2291], ["As", 0.885, 0.625, 0.2291], ["Ga", 0.0, 0.25, 0.1833], ["In", 0.25, 0.0, 0.1833], ["Ga", 0.0, 0.75, 0.1833], ["In", 0.25, 0.5, 0.1833], ["Ga", 0.5, 0.25, 0.1833], ["In", 0.75, 0.0, 0.1833], ["Ga", 0.5, 0.75, 0.1833], ["In", 0.75, 0.5, 0.1833], ["As", 0.1151, 0.125, 0.1374], ["As", 0.385, 0.375, 0.1374], ["As", 0.1151, 0.625, 0.1374], ["As", 0.385, 0.875, 0.1374], ["As", 0.6151, 0.125, 0.1374], ["As", 0.885, 0.375, 0.1374], ["As", 0.6151, 0.625, 0.1374], ["As", 0.885, 0.875, 0.1374], ["Ga", 0.991, 0.0064, 0.0915], ["In", 0.246, 0.2565, 0.0925], ["Ga", 0.9998, 0.5108, 0.0895], ["In", 0.2457, 0.7569, 0.0878], ["Ga", 0.4979, 0.9987, 0.0901], ["In", 0.7518, 0.2499, 0.0915], ["Ga", 0.4962, 0.5037, 0.0921], ["In", 0.7533, 0.753, 0.0877], ["As", 0.1218, 0.3886, 0.0443], ["As", 0.3935, 0.1461, 0.0475], ["As", 0.118, 0.9045, 0.0464], ["As", 0.3743, 0.6142, 0.0425], ["As", 0.6292, 0.3937, 0.05], ["As", 0.8782, 0.127, 0.0404], ["As", 0.6051, 0.8683, 0.041], ["As", 0.9084, 0.6485, 0.0377], ["Ga", 0.0161, 0.2532, 0.003], ["In", 0.2505, 0.0424, 0.0015], ["Ga", 0.0342, 0.7961, 0.9898], ["In", 0.2795, 0.4642, 0.9879], ["Ga", 0.5097, 0.2768, 0.0059], ["In", 0.7057, 0.0274, 0.9983], ["Ga", 0.5111, 0.7099, 0.9971], ["In", 0.7571, 0.5255, 0.0022], ["Zr", 0.872, 0.8796, 0.6073], ["Zr", 0.4122, 0.1562, 0.6054], ["Mg", 0.1971, 0.7647, 0.8554], ["O", 0.1771, 0.0901, 0.8142], ["Zr", 0.6155, 0.9931, 0.6467], ["Zr", 0.3489, 0.2983, 0.7181], ["O", 0.99, 0.802, 0.6464], ["O", 0.2258, 0.1241, 0.6019], ["O", 0.3951, 0.9188, 0.4776], ["O", 0.2364, 0.9226, 0.5541], ["O", 0.8587, 0.3552, 0.4836], ["Zr", 0.8763, 0.3751, 0.9074], ["Zr", 0.966, 0.9206, 0.7068], ["O", 0.8366, 0.9801, 0.7413], ["Mg", 0.3785, 0.7767, 0.7742], ["Zr", 0.4794, 0.0248, 0.7767], ["O", 0.9668, 0.5467, 0.5161], ["O", 0.173, 0.4696, 0.8114], ["O", 0.0761, 0.1143, 0.8898], ["O", 0.9441, 0.5149, 0.8793], ["Zr", 0.7186, 0.0995, 0.7294], ["O", 0.5554, 0.578, 0.5851], ["O", 0.2891, 0.21, 0.8853], ["Mg", 0.5784, 0.4688, 0.9418], ["O", 0.758, 0.8857, 0.6566], ["Mg", 0.8695, 0.6099, 0.8354], ["O", 0.0364, 0.9526, 0.5768], ["O", 0.508, 0.4416, 0.5108], ["O", 0.6109, 0.1826, 0.9787], ["O", 0.5587, 0.9146, 0.5822], ["O", 0.3435, 0.9536, 0.744], ["O", 0.9944, 0.3304, 0.9514], ["O", 0.2253, 0.4197, 0.9233], ["Zr", 0.8614, 0.304, 0.5464], ["O", 0.5601, 0.0283, 0.7123], ["Mg", 0.6707, 0.7241, 0.6631], ["Zr", 0.0026, 0.363, 0.6449], ["Mg", 0.3927, 0.3623, 0.9018], ["O", 0.5653, 0.325, 0.901], ["Zr", 0.9621, 0.64, 0.6716], ["O", 0.2718, 0.614, 0.8681], ["O", 0.606, 0.0844, 0.4834], ["O", 0.478, 0.3779, 0.6888], ["Zr", 0.1332, 0.1048, 0.5486], ["O", 0.9648, 0.7477, 0.7245], ["Mg", 0.2858, 0.6801, 0.538], ["Zr", 0.1558, 0.0921, 0.6631], ["Zr", 0.1223, 0.5152, 0.8666], ["O", 0.7522, 0.4321, 0.9443], ["Zr", 0.2748, 0.5888, 0.704], ["O", 0.2792, 0.5201, 0.5532], ["O", 0.3468, 0.885, 0.0003], ["O", 0.1507, 0.6128, 0.7458], ["Zr", 0.3859, 0.8972, 0.6853], ["O", 0.8463, 0.9202, 0.8643], ["O", 0.5925, 0.4146, 0.7831], ["O", 0.9729, 0.5599, 0.6122], ["O", 0.8021, 0.6394, 0.6857], ["O", 0.6123, 0.6028, 0.978], ["Zr", 0.395, 0.9203, 0.5411], ["O", 0.7796, 0.4537, 0.5615], ["Mg", 0.6362, 0.5043, 0.5389], ["Mg", 0.6845, 0.939, 0.8826], ["O", 0.3988, 0.2049, 0.766], ["Mg", 0.8723, 0.9264, 0.8022], ["O", 0.928, 0.7702, 0.5569], ["Zr", 0.6699, 0.1873, 0.917], ["Zr", 0.452, 0.6999, 0.8809], ["O", 0.5095, 0.5405, 0.8926], ["O", 0.6442, 0.6444, 0.7524], ["O", 0.7299, 0.1195, 0.6684], ["O", 0.2973, 0.1866, 0.6771], ["Mg", 0.8561, 0.1314, 0.6309], ["O", 0.9653, 0.0164, 0.652], ["O", 0.2459, 0.236, 0.5223], ["O", 0.6961, 0.583, 0.8381], ["Zr", 0.645, 0.0498, 0.548], ["O", 0.4271, 0.3353, 0.5919], ["Mg", 0.8161, 0.6619, 0.7468], ["O", 0.9432, 0.5683, 0.7783], ["O", 0.2166, 0.4093, 0.7194], ["O", 0.4329, 0.3771, 0.9677], ["O", 0.4359, 0.7519, 0.5435], ["O", 0.3312, 0.8429, 0.8819], ["Zr", 0.2919, 0.8295, 0.9484], ["Zr", 0.0481, 0.1946, 0.8255], ["O", 0.4351, 0.7281, 0.9454], ["O", 0.7465, 0.7296, 0.6006], ["O", 0.6508, 0.1048, 0.8639], ["O", 0.9616, 0.8885, 0.9521], ["O", 0.6422, 0.0757, 0.7878], ["O", 0.9334, 0.8654, 0.4818], ["Zr", 0.0657, 0.4511, 0.7557], ["O", 0.0497, 0.2229, 0.6702], ["Zr", 0.0612, 0.7267, 0.7808], ["Mg", 0.1813, 0.9635, 0.771], ["O", 0.1437, 0.1815, 0.9778], ["O", 0.5354, 0.8337, 0.6635], ["Zr", 0.597, 0.4398, 0.8453], ["O", 0.1147, 0.9041, 0.8722], ["Mg", 0.1389, 0.8464, 0.6153], ["O", 0.4148, 0.3848, 0.8396], ["O", 0.4344, 0.0259, 0.6431], ["O", 0.9021, 0.11, 0.821], ["Zr", 0.9754, 0.9658, 0.8987], ["Zr", 0.6104, 0.7522, 0.5619], ["O", 0.0033, 0.2049, 0.5459], ["Mg", 0.3687, 0.2248, 0.8266], ["O", 0.7675, 0.2357, 0.76], ["O", 0.3909, 0.5258, 0.7505], ["O", 0.784, 0.0213, 0.5872], ["O", 0.1462, 0.6334, 0.6625], ["O", 0.7011, 0.0145, 0.9355], ["O", 0.0585, 0.329, 0.8692], ["O", 0.1586, 0.7145, 0.5775], ["O", 0.3943, 0.0522, 0.8327], ["O", 0.132, 0.3957, 0.6091], ["O", 0.3518, 0.7373, 0.7127], ["Zr", 0.1711, 0.5595, 0.6065], ["Zr", 0.0674, 0.8423, 0.5272], ["O", 0.2207, 0.7986, 0.7948], ["O", 0.526, 0.86, 0.7843], ["Zr", 0.7504, 0.1915, 0.8196], ["O", 0.8785, 0.289, 0.6116], ["O", 0.4369, 0.0867, 0.5486], ["O", 0.7138, 0.6513, 0.5208], ["O", 0.189, 0.7486, 0.4966], ["O", 0.0559, 0.6729, 0.8417], ["O", 0.3362, 0.3918, 0.4697], ["O", 0.2585, 0.0031, 0.9353], ["O", 0.2357, 0.9206, 0.6551], ["O", 0.8051, 0.7622, 0.7988], ["O", 0.5922, 0.798, 0.8682], ["O", 0.1535, 0.7359, 0.9595], ["O", 0.5872, 0.1322, 0.6023], ["O", 0.5708, 0.5752, 0.6729], ["O", 0.1091, 0.0117, 0.7169], ["O", 0.9883, 0.4699, 0.6956], ["Zr", 0.1456, 0.2551, 0.9198], ["Mg", 0.3431, 0.5228, 0.8139], ["Zr", 0.2546, 0.0227, 0.872], ["O", 0.6789, 0.8772, 0.5213], ["Zr", 0.5528, 0.5082, 0.7345], ["Zr", 0.869, 0.6054, 0.5609], ["O", 0.1004, 0.0088, 0.4952], ["O", 0.0366, 0.2971, 0.7775], ["O", 0.8345, 0.2078, 0.9071], ["O", 0.7483, 0.3444, 0.8507], ["Zr", 0.3527, 0.3799, 0.5348], ["O", 0.7388, 0.2002, 0.53], ["Zr", 0.6334, 0.7318, 0.8086], ["O", 0.3301, 0.5438, 0.6411], ["O", 0.457, 0.6603, 0.8171], ["O", 0.0223, 0.8948, 0.7775], ["Zr", 0.4856, 0.4872, 0.6313]]}, "structure_after_r2scan": {"lattice_angstrom": [[11.782, 0.0, 0.0], [0.0, 11.782, 0.0], [0.0, 0.0, 32.146]], "sites_fractional": [["Ga", 0.9989, 0.9723, 0.454], ["In", 0.2423, 0.2419, 0.4571], ["Ga", 0.9474, 0.4695, 0.4669], ["In", 0.2796, 0.7846, 0.448], ["Ga", 0.5122, 0.9946, 0.4486], ["In", 0.7333, 0.2136, 0.4636], ["Ga", 0.4738, 0.4525, 0.456], ["In", 0.7727, 0.7727, 0.4758], ["As", 0.095, 0.3695, 0.4183], ["As", 0.3846, 0.1252, 0.4113], ["As", 0.1182, 0.8712, 0.4044], ["As", 0.3945, 0.6192, 0.4148], ["As", 0.6172, 0.356, 0.4144], ["As", 0.8839, 0.1137, 0.4156], ["As", 0.6284, 0.8557, 0.4133], ["As", 0.874, 0.6254, 0.4202], ["Ga", 0.9953, 0.2457, 0.3681], ["In", 0.2525, 0.004, 0.3638], ["Ga", 0.9929, 0.7385, 0.3671], ["In", 0.2428, 0.4954, 0.371], ["Ga", 0.4983, 0.2486, 0.3651], ["In", 0.7477, 0.994, 0.3672], ["Ga", 0.5038, 0.7462, 0.3667], ["In", 0.7481, 0.5005, 0.3696], ["As", 0.1151, 0.125, 0.3207], ["As", 0.385, 0.375, 0.3207], ["As", 0.1151, 0.625, 0.3207], ["As", 0.385, 0.875, 0.3207], ["As", 0.6151, 0.125, 0.3207], ["As", 0.885, 0.375, 0.3207], ["As", 0.6151, 0.625, 0.3207], ["As", 0.885, 0.875, 0.3207], ["Ga", 0.0, 0.0, 0.2749], ["In", 0.25, 0.25, 0.2749], ["Ga", 0.0, 0.5, 0.2749], ["In", 0.25, 0.75, 0.2749], ["Ga", 0.5, 0.0, 0.2749], ["In", 0.75, 0.25, 0.2749], ["Ga", 0.5, 0.5, 0.2749], ["In", 0.75, 0.75, 0.2749], ["As", 0.1151, 0.375, 0.2291], ["As", 0.385, 0.125, 0.2291], ["As", 0.1151, 0.875, 0.2291], ["As", 0.385, 0.625, 0.2291], ["As", 0.6151, 0.375, 0.2291], ["As", 0.885, 0.125, 0.2291], ["As", 0.6151, 0.875, 0.2291], ["As", 0.885, 0.625, 0.2291], ["Ga", 0.0, 0.25, 0.1833], ["In", 0.25, 0.0, 0.1833], ["Ga", 0.0, 0.75, 0.1833], ["In", 0.25, 0.5, 0.1833], ["Ga", 0.5, 0.25, 0.1833], ["In", 0.75, 0.0, 0.1833], ["Ga", 0.5, 0.75, 0.1833], ["In", 0.75, 0.5, 0.1833], ["As", 0.1151, 0.125, 0.1374], ["As", 0.385, 0.375, 0.1374], ["As", 0.1151, 0.625, 0.1374], ["As", 0.385, 0.875, 0.1374], ["As", 0.6151, 0.125, 0.1374], ["As", 0.885, 0.375, 0.1374], ["As", 0.6151, 0.625, 0.1374], ["As", 0.885, 0.875, 0.1374], ["Ga", 0.9888, 0.0075, 0.0916], ["In", 0.2468, 0.2558, 0.0927], ["Ga", 0.9998, 0.5095, 0.0902], ["In", 0.2468, 0.7559, 0.088], ["Ga", 0.4989, 0.9971, 0.0902], ["In", 0.7526, 0.2484, 0.0913], ["Ga", 0.4965, 0.5019, 0.0921], ["In", 0.7515, 0.7542, 0.088], ["As", 0.1207, 0.3869, 0.0455], ["As", 0.3945, 0.1431, 0.0484], ["As", 0.1155, 0.9016, 0.0482], ["As", 0.3716, 0.6098, 0.0437], ["As", 0.6274, 0.3901, 0.0499], ["As", 0.8744, 0.1224, 0.0399], ["As", 0.6028, 0.8664, 0.0411], ["As", 0.9072, 0.6472, 0.0397], ["Ga", 0.0149, 0.2488, 0.0053], ["In", 0.2499, 0.0359, 0.004], ["Ga", 0.0276, 0.7901, 0.9932], ["In", 0.2762, 0.4597, 0.9893], ["Ga", 0.51, 0.2704, 0.0053], ["In", 0.7007, 0.0252, 0.9968], ["Ga", 0.5071, 0.707, 0.9985], ["In", 0.7556, 0.5255, 0.0038], ["Zr", 0.8697, 0.8656, 0.6122], ["Zr", 0.4217, 0.14, 0.6021], ["Mg", 0.1884, 0.7536, 0.8597], ["O", 0.1624, 0.0706, 0.8181], ["Zr", 0.6112, 0.9696, 0.6432], ["Zr", 0.3476, 0.2887, 0.7234], ["O", 0.9887, 0.7848, 0.6516], ["O", 0.2368, 0.1138, 0.605], ["O", 0.3986, 0.9061, 0.4764], ["O", 0.2414, 0.9204, 0.552], ["O", 0.8633, 0.3454, 0.486], ["Zr", 0.8725, 0.3647, 0.9116], ["Zr", 0.9594, 0.9, 0.7102], ["O", 0.8223, 0.9504, 0.7448], ["Mg", 0.3724, 0.7693, 0.7784], ["Zr", 0.4644, 0.0128, 0.7808], ["O", 0.9686, 0.5407, 0.5178], ["O", 0.171, 0.4538, 0.8155], ["O", 0.0685, 0.103, 0.8935], ["O", 0.9415, 0.5042, 0.8832], ["Zr", 0.7067, 0.0671, 0.7282], ["O", 0.5579, 0.5605, 0.589], ["O", 0.2808, 0.199, 0.887], ["Mg", 0.576, 0.4643, 0.9454], ["O", 0.7449, 0.8613, 0.6586], ["Mg", 0.8654, 0.5959, 0.8389], ["O", 0.0474, 0.9413, 0.5837], ["O", 0.5111, 0.4307, 0.5127], ["O", 0.608, 0.1766, 0.9771], ["O", 0.5594, 0.8983, 0.5819], ["O", 0.3361, 0.9365, 0.7484], ["O", 0.9957, 0.3287, 0.9549], ["O", 0.2219, 0.4107, 0.9247], ["Zr", 0.8659, 0.2909, 0.5488], ["O", 0.546, 0.9876, 0.7121], ["Mg", 0.667, 0.7004, 0.6638], ["Zr", 0.002, 0.3405, 0.648], ["Mg", 0.3906, 0.3641, 0.9045], ["O", 0.5617, 0.3157, 0.9033], ["Zr", 0.9605, 0.6198, 0.6745], ["O", 0.2668, 0.6038, 0.8719], ["O", 0.6123, 0.0754, 0.4822], ["O", 0.4826, 0.3506, 0.6912], ["Zr", 0.1402, 0.0949, 0.5524], ["O", 0.9645, 0.7259, 0.7281], ["Mg", 0.2852, 0.6649, 0.5404], ["Zr", 0.1691, 0.0734, 0.6661], ["Zr", 0.1179, 0.5018, 0.8702], ["O", 0.7503, 0.4324, 0.9468], ["Zr", 0.2789, 0.5755, 0.7081], ["O", 0.2797, 0.5058, 0.5573], ["O", 0.3476, 0.8778, 0.0025], ["O", 0.1581, 0.5979, 0.7515], ["Zr", 0.3966, 0.8842, 0.6886], ["O", 0.843, 0.9085, 0.8663], ["O", 0.6114, 0.3723, 0.7881], ["O", 0.9754, 0.5491, 0.6145], ["O", 0.8006, 0.6222, 0.689], ["O", 0.6105, 0.602, 0.9801], ["Zr", 0.3986, 0.9042, 0.5393], ["O", 0.7852, 0.4418, 0.5636], ["Mg", 0.6399, 0.4892, 0.5418], ["Mg", 0.679, 0.9261, 0.8818], ["O", 0.3869, 0.1926, 0.7712], ["Mg", 0.865, 0.9069, 0.8048], ["O", 0.9333, 0.7609, 0.5615], ["Zr", 0.6697, 0.1751, 0.914], ["Zr", 0.441, 0.6865, 0.8834], ["O", 0.4983, 0.5266, 0.8961], ["O", 0.6422, 0.6114, 0.7578], ["O", 0.7117, 0.0994, 0.6683], ["O", 0.2927, 0.1658, 0.6876], ["Mg", 0.8449, 0.1169, 0.6334], ["O", 0.9351, 0.9911, 0.6567], ["O", 0.2529, 0.2245, 0.5243], ["O", 0.6899, 0.565, 0.8427], ["Zr", 0.6481, 0.0342, 0.5459], ["O", 0.4323, 0.3199, 0.593], ["Mg", 0.8135, 0.6423, 0.7502], ["O", 0.9416, 0.551, 0.7818], ["O", 0.2135, 0.3966, 0.7219], ["O", 0.4293, 0.3732, 0.9698], ["O", 0.4369, 0.7352, 0.5436], ["O", 0.3239, 0.8323, 0.8849], ["Zr", 0.2864, 0.822, 0.9514], ["Zr", 0.0367, 0.1818, 0.8288], ["O", 0.4274, 0.7175, 0.9474], ["O", 0.7471, 0.7107, 0.6019], ["O", 0.6609, 0.0943, 0.8593], ["O", 0.9507, 0.8823, 0.9567], ["O", 0.6152, 0.0936, 0.7825], ["O", 0.9333, 0.8568, 0.4857], ["Zr", 0.0659, 0.4366, 0.7588], ["O", 0.0476, 0.1934, 0.6671], ["Zr", 0.0598, 0.7109, 0.7841], ["Mg", 0.1721, 0.9494, 0.7732], ["O", 0.1416, 0.175, 0.9806], ["O", 0.5255, 0.8062, 0.6596], ["Zr", 0.5941, 0.423, 0.8501], ["O", 0.1063, 0.8905, 0.8783], ["Mg", 0.1378, 0.8245, 0.6229], ["O", 0.4148, 0.3745, 0.8417], ["O", 0.4348, 0.0142, 0.6428], ["O", 0.8851, 0.1146, 0.8225], ["Zr", 0.9673, 0.9563, 0.9028], ["Zr", 0.6105, 0.7353, 0.5632], ["O", 0.0116, 0.1988, 0.5511], ["Mg", 0.3637, 0.2153, 0.8314], ["O", 0.7776, 0.2057, 0.7517], ["O", 0.3991, 0.4893, 0.7526], ["O", 0.7809, 0.001, 0.5894], ["O", 0.1484, 0.6175, 0.6674], ["O", 0.6854, 0.0035, 0.9342], ["O", 0.0498, 0.3168, 0.8726], ["O", 0.1668, 0.7023, 0.5827], ["O", 0.3866, 0.04, 0.8367], ["O", 0.1325, 0.3822, 0.6143], ["O", 0.3578, 0.7212, 0.7181], ["Zr", 0.1748, 0.5448, 0.6109], ["Zr", 0.0705, 0.8367, 0.5315], ["O", 0.2146, 0.7877, 0.7993], ["O", 0.5249, 0.8502, 0.7894], ["Zr", 0.7341, 0.199, 0.8116], ["O", 0.8732, 0.2745, 0.6144], ["O", 0.4483, 0.0689, 0.5455], ["O", 0.7145, 0.6383, 0.5228], ["O", 0.1892, 0.7403, 0.5001], ["O", 0.0511, 0.6594, 0.8447], ["O", 0.3364, 0.3876, 0.4719], ["O", 0.255, 0.9955, 0.9382], ["O", 0.2414, 0.9052, 0.6591], ["O", 0.797, 0.7428, 0.8023], ["O", 0.586, 0.7797, 0.8703], ["O", 0.1476, 0.7309, 0.9636], ["O", 0.592, 0.116, 0.6002], ["O", 0.5756, 0.5474, 0.678], ["O", 0.1014, 0.9913, 0.7178], ["O", 0.9876, 0.4506, 0.6983], ["Zr", 0.1409, 0.2454, 0.9224], ["Mg", 0.3382, 0.5085, 0.8157], ["Zr", 0.245, 0.0111, 0.8751], ["O", 0.6758, 0.8631, 0.521], ["Zr", 0.562, 0.4716, 0.7379], ["Zr", 0.8715, 0.5957, 0.5633], ["O", 0.094, 0.0024, 0.4995], ["O", 0.0372, 0.284, 0.7804], ["O", 0.8328, 0.1969, 0.9197], ["O", 0.7484, 0.3255, 0.8578], ["Zr", 0.3562, 0.3698, 0.5366], ["O", 0.7479, 0.1828, 0.531], ["Zr", 0.6251, 0.713, 0.8113], ["O", 0.3341, 0.5261, 0.6459], ["O", 0.449, 0.6459, 0.8188], ["O", 0.0146, 0.8779, 0.7805], ["Zr", 0.4884, 0.4665, 0.6347]]}, "definitions": "The barrier for holes is the channel's valence edge less the insulator's, and that for electrons is the insulator's conduction edge less the channel's. By our own rule, the glass's valence edge passes over one filled level for every 20 anions, which in oxides usually puts it 0.2 to 0.7 eV under the highest, and with nitrogen can put it further. Its conduction edge passes over up to as many empty levels that are spread over fewer than ten atoms.", "run_times": ["r²SCAN and HSE06 on the channel's crystal in our DFT code (8 atoms): 279 s on 16 vCPUs (AMD EPYC).", "melt, quench and vibrations of the glass with PET-MAD, 6 runs (108 atoms): 1,157 to 1,258 s each on 4 vCPUs (Intel Xeon).", "r²SCAN relaxation of the glass in our DFT code, 6 runs (108 atoms): 94 to 515 s each on 16 vCPUs (AMD EPYC, Intel Xeon).", "levels of the glass in our DFT code, once with HSE06 and twice with dielectric-dependent PBE0, 6 runs (108 atoms): 250 to 481 s each on 16 vCPUs (AMD EPYC).", "melt and quench of the insulator on the channel with PET-MAD, 10 runs (243 atoms): 586 to 1,120 s each on 16 vCPUs (Intel Xeon).", "r²SCAN relaxation of the stack in our DFT code, 10 runs (243 atoms): 229 to 443 s each on 16 vCPUs (AMD EPYC, Intel Xeon)."]}